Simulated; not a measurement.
{"formula": "BiMnO4", "space_group": "I4_1/amd", "property": "Raman spectrum", "method": {"name": "harmonic modes at Γ, from force constants by displacements in r²SCAN+U", "program": "The DFT code, with our own scripts for the modes and their symmetries", "known_error": "In our tests on 8 metals, half of 23 measured Raman lines were met within 2.1%, but three were 13 to 15% off."}, "notes": ["Only a few kinds of bond are examined in naming a mode's motion, so it may also stretch others.", "The lines' areas aren't calculated.", "Scattering by magnons is left out.", "The k-points can move a metal's low modes far: in our tests a denser mesh raised one by half in one metal, and made a large imaginary one real in another.", "The vibrations are calculated without spin–orbit coupling, which can shift them with such heavy atoms.", "The remaining notes are on the crystal's structure and ground state.", "r²SCAN+U can choose the wrong magnetic order, or give one to a crystal that really has none."], "caution": "Some of these results are doubtful; see the notes after them.", "structure": {"origin_choice": 2, "cell": {"a": 7.245, "c": 6.39}, "sites": [["Bi", "4a", 0, 0.75, 0.125], ["Mn", "4b", 0, 0.25, 0.375], ["O", "16h", 0, 0.0726, 0.2011]], "relaxed_in": "r²SCAN+U (U = 1.7 eV on Mn)", "starting_structure": "a calculated one, made by putting other elements into a structure from the Materials Project or the Crystallography Open Database and relaxing it with the learned potential PET-OMat"}, "values": {"lines_allowed_by_symmetry": 12, "strongest_line_cm-1": null, "strongest_line_percent_of_area": null, "strongest_line_efficiency_1e-9_per_cm_per_sr": null, "total_efficiency_1e-9_per_cm_per_sr": null, "lines": [{"frequency_cm-1": 53, "symmetry": "B1g", "kinetic_energy_and_motion": "Bi 97%"}, {"frequency_cm-1": 81, "symmetry": "Eg", "kinetic_energy_and_motion": "Bi 98%"}, {"frequency_cm-1": 116, "symmetry": "Eg", "kinetic_energy_and_motion": "O 66%, Mn 34%; shifts MnO₄ groups"}, {"frequency_cm-1": 197, "symmetry": "B1g", "kinetic_energy_and_motion": "O 69%, Mn 31%; shifts MnO₄ groups"}, {"frequency_cm-1": 213, "symmetry": "Eg", "kinetic_energy_and_motion": "O 70%, Mn 28%; turns MnO₄ groups"}, {"frequency_cm-1": 218, "symmetry": "B2g", "kinetic_energy_and_motion": "O 100%; bends MnO₄ groups"}, {"frequency_cm-1": 335, "symmetry": "A1g", "kinetic_energy_and_motion": "O 100%; bends MnO₄ groups"}, {"frequency_cm-1": 349, "symmetry": "Eg", "kinetic_energy_and_motion": "O 94%; bends MnO₄ groups"}, {"frequency_cm-1": 378, "symmetry": "B1g", "kinetic_energy_and_motion": "O 55%, Mn 42%; bends MnO₄ groups"}, {"frequency_cm-1": 697, "symmetry": "Eg", "kinetic_energy_and_motion": "O 69%, Mn 30%; stretches Mn–O antisymmetrically"}, {"frequency_cm-1": 768, "symmetry": "B1g", "kinetic_energy_and_motion": "O 75%, Mn 25%; stretches Mn–O antisymmetrically"}, {"frequency_cm-1": 792, "symmetry": "A1g", "kinetic_energy_and_motion": "O 100%; stretches Mn–O symmetrically"}], "optical_modes_by_where_symmetry_allows_them": {"Raman": "2A1g + 4B1g + B2g + 5Eg", "infrared": "3A2u + 4Eu", "neither Raman nor infrared": "A1u + A2g + B1u + 2B2u"}}, "ground_state": {"method": "r²SCAN+U", "program": "dft", "energy_above_hull_meV_per_atom": 174, "magnetic_order": "ferromagnetic", "kind_of_order_is_decided_in_this_method": false}, "notes_on_the_results": {"notes": ["In r²SCAN+U the crystal has no gap, so any laser would be in resonance.", "The lowest frequency is too near zero to tell whether the crystal would distort, since for such a vibration a real one under 60 cm⁻¹ can't be told from an imaginary one.", "An imaginary mode, A2u at 41i cm⁻¹, isn't Raman-active, and so isn't among the lines.", "Its harmonic spectrum, by frozen waves, has a mode of 25i cm⁻¹ at Γ, so the crystal may distort at 0 K, and all of this is for the undistorted structure. r²SCAN can invent an imaginary mode in a magnetic metal: in our test it gave a stable ferromagnet (hcp Co) a large one, in two programs.", "The remaining notes are on the crystal's structure and ground state.", "The magnetic order is undecided, since the lowest states are too close to rank with confidence.", "The gap depends on the order: in r²SCAN+U and on the same k-points, another state, with opposed spins and no net moment, has a gap of 0.41 eV.", "The crystal comes out as a metal with its U, which suits insulators: a U favours moments, and an order of charges or orbitals that would open a gap can be missed."]}, "run_times": {"this_property": ["r²SCAN+U finite-difference Γ-point phonons with their ground state (12 atoms, 8×8×8 k-mesh, spin-polarised): 7.5 min on 16 vCPUs (Intel Xeon)."]}}